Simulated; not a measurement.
{"formula": "LaCrO4", "space_group": "I4_1/amd", "property": "orbital make-up of the electronic states", "method": {"name": "r²SCAN+U (U = 1 eV on Cr), with Löwdin's projections of the states", "program": "our DFT code", "known_error": "In our tests on eleven compounds of Cr to Ni, VASP's U, which acts on other orbitals than our DFT code's, gave the d states 1 to 9 points more of the valence edge, in one made the lowest empty state another band's, and moved the d states' centre up by up to 0.4 eV and the anion's p down by up to 0.6 in the five where those were compared, while another choice of orbitals often changes a share by 10 to 60% of itself."}, "notes": ["Our DFT code projects the states on free atoms' orbitals, made orthogonal by Löwdin's method, and our own script averages over energy, so counts and shares are approximate.", "A shell's centre is the mean energy of the middle 80% of its filled states, over all its element's atoms, and its marks are the means around their 10% and 90% points. Its count includes its share of the bonds, so a formally empty shell has one too.", "What a shell has below the lowest energy that is counted, as in the 2s bands of N, O and F, is left out, so its count can be short.", "Energies are from the valence-band top, and states are counted down to −12 eV. A shell may have gaps between its marks, so its centre is a mean and needn't be a level. Weight in a distant band can pull a mark far out, and the centre too.", "The U lowers the filled states of the shell that it acts on and raises the empty ones, so these figures depend on its size.", "The shares of the highest filled and the lowest empty state are means over any states that are degenerate with them. Those within 0.3 eV can differ, since a flatter band nearby can outweigh that state.", "The rest of the states lies in shells that aren't named, such as most elements' outer s, or in no orbital, as between the atoms. Most metals' empty p shells aren't projected on, so their neighbours' counts and shares take in part of that weight.", "The d shell of La is wide enough to take in part of the neighbours' states, so its weight in the filled states can be too high.", "The f shell of La is empty in the free atom, so its count is mixed in from other states, and its weight in the filled states depends much on the projection.", "The remaining notes are on the crystal's structure and ground state.", "r²SCAN+U can choose the wrong magnetic order, or give one to a crystal that really has none."], "caution": "The crystal's structure or ground state is in some doubt; see the notes after the results.", "structure": {"origin_choice": 2, "cell": {"a": 7.437, "c": 6.504}, "sites": [["La", "4a", 0, 0.75, 0.125], ["Cr", "4b", 0, 0.25, 0.375], ["O", "16h", 0, 0.0756, 0.2065]], "relaxed_in": "r²SCAN+U (U = 1 eV on Cr)", "starting_structure": "a guess, made by putting other elements into another crystal's structure, and relaxing or resizing it with learned potentials"}, "values": {"filled_shells": {"La 5d": {"electrons_per_atom": 1.1, "centre_eV": -4.57, "lower_mark_eV": -5.9, "upper_mark_eV": -2.7}, "La 4f": {"electrons_per_atom": 0.2, "centre_eV": -3.59, "lower_mark_eV": -5.2, "upper_mark_eV": -1.9}, "Cr 3d": {"electrons_per_atom": 3.9, "centre_eV": -5.0, "lower_mark_eV": -5.9, "upper_mark_eV": -1.6}, "O 2p": {"electrons_per_atom": 4.7, "centre_eV": -3.99, "lower_mark_eV": -5.7, "upper_mark_eV": -2.5}}, "shares_within_0.3_eV_of_the_valence_band_top_percent": {"O 2p": 47, "Cr 3d": 44, "La 5d": 3, "La 4f": 1, "the rest": 4}, "shares_within_0.3_eV_of_the_conduction_band_bottom_percent": {"Cr 3d": 57, "O 2p": 33, "La 5d": 4, "La 4f": 1, "the rest": 5}, "shares_of_the_highest_filled_state_percent": {"O 2p": 52, "Cr 3d": 44, "La 5d": 1, "the rest": 3}, "shares_of_the_lowest_empty_state_percent": {"Cr 3d": 60, "O 2p": 29, "La 5d": 3, "La 4f": 1, "the rest": 6}}, "ground_state": {"method": "r²SCAN+U", "program": "our DFT code", "energy_above_hull_meV_per_atom": 2, "magnetic_order": "antiferromagnetic"}, "notes_on_the_results": {"notes": ["The remaining notes are on the crystal's structure and ground state.", "The electrons with a U may settle in several states, and this is the lowest that a search found in this cell.", "In our tests on oxides of tetravalent or pentavalent Cr, so narrow a gap in r²SCAN with a U was typically a quarter of HSE06's. So it may be several times too narrow, though the only one that we could set against measurement was too wide."]}, "run_times": {"this_property": ["Our DFT code, r²SCAN+U single point with density of states (12 atoms, 6×6×6 k-mesh, 12×12×12 k-mesh for the density of states, spin-polarised): 51 s on 16 vCPUs (AMD EPYC)."]}}